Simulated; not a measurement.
{"formula": "K2SrCu(NO2)6", "space_group": "Fmmm", "property": "altermagnetism and spin splitting", "method": {"name": "r²SCAN+U (U = 3 eV on Cu)", "program": "dft", "known_error": "Its classing of a given order agreed with a second analysis for all 137 antiferromagnets in our tests, so it is as sure as the calculated order and structure."}, "notes": ["The remaining notes are on the crystal's structure and ground state.", "In our tests on ten oxides and oxychlorides of divalent Cu, the gap in r²SCAN with a U missed measured ones by 0.4 eV on average, and was from 1.0 too narrow to 0.4 too wide.", "r²SCAN+U can choose the wrong magnetic order, or give one to a crystal that really has none."], "values": {"is_altermagnet": false, "largest_spin_moment_within_a_sphere_μB": 0.57}, "structure": {"cell": {"a": 10.387, "b": 10.422, "c": 10.905}, "sites": [["K", "8f", 0.25, 0.25, 0.25], ["Sr", "4a", 0, 0, 0], ["Cu", "4b", 0, 0, 0.5], ["N", "8g", 0.3035, 0, 0], ["N", "8h", 0, 0.3035, 0], ["N", "8i", 0, 0, 0.2876], ["O", "16m", 0, 0.102, 0.2268], ["O", "16n", 0.2418, 0, 0.0977], ["O", "16o", 0.1026, 0.242, 0]], "relaxed_in": "r²SCAN+U (U = 3 eV on Cu)", "starting_structure": "a measured one from the Crystallography Open Database"}, "ground_state": {"method": "r²SCAN+U", "program": "dft", "energy_above_hull_meV_per_atom": 139, "magnetic_order": "antiferromagnetic"}, "notes_on_the_results": {"notes": ["In the calculated order, spins are opposed in all of the Cu–Cu pairs at 7.36 Å and in half at 7.54 Å. The real crystal's pattern can be another.", "It isn't an altermagnet, since a translation takes one spin's atoms to the other's, which makes the two spins' bands the same at every k-point. None of the orders that were searched is one.", "The remaining notes are on the crystal's structure and ground state.", "The spins lie 7.4 Å or more apart and hardly couple, so they would be paramagnetic at all but the lowest temperatures."]}}